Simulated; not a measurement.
{"formula": "La2Bi2Ti3O12", "space_group": "I4/mmm", "property": "elastic stiffness", "method": {"name": "r²SCAN, from the stresses under small strains with the atoms relaxed, at 0 K", "program": "dft", "known_error": "In our tests of r²SCAN on semiconductors and insulators without moments, the bulk modulus was typically 6% from the measured one (167 crystals), and the shear modulus 4%, mostly too high (57)."}, "notes": ["The values leave out spin–orbit coupling."], "caution": "Some of these results are doubtful; see the notes after them.", "values": {"bulk_modulus_GPa": null, "shear_modulus_GPa": null, "young_modulus_GPa": null, "poisson_ratio": null, "elastically_stable": null, "elastic_constants_GPa": null, "density_g_per_cm3": 7.12}, "structure": {"cell": {"a": 3.824, "c": 32.897}, "sites": [["La", "4e", 0, 0, 0.4342], ["Bi", "4e", 0, 0, 0.2883], ["Ti", "2a", 0, 0, 0], ["Ti", "4e", 0, 0, 0.1293], ["O", "4c", 0, 0.5, 0], ["O", "4d", 0, 0.5, 0.25], ["O", "4e", 0, 0, 0.0588], ["O", "4e", 0, 0, 0.183], ["O", "8g", 0, 0.5, 0.1164]], "relaxed_in": "r²SCAN", "starting_structure": "a calculated one from the Materials Project"}, "ground_state": {"method": "r²SCAN", "program": "dft", "energy_above_hull_meV_per_atom": 2, "magnetic_order": "none"}, "notes_on_the_results": {"notes": ["A strain of about 1% moves atoms by up to 0.16 Å, too far for the stresses to be taken as linear in it, so there are no reliable elastic constants. The crystal is very soft along that motion, or unstable. Atoms of the site O4, counting that element's sites in the structure's order, move furthest, one of them roughly along a, under the strain ε₂ = +1%, ε₅ = −1.5% (x along a and y in the plane of a and b).", "A linear fit to the stresses all the same gives, in GPa, C₁₁ = 310, C₁₂ = 80.2, C₁₃ = 97.5, C₃₃ = 165, C₄₄ = −19.1, C₆₆ = 100 (atoms relaxed under strains of about 1%, x along a and y in the plane of a and b). By those the crystal would be mechanically unstable, but such a fit can't show that it is. These numbers may be far off, and don't count as results.", "The remaining notes are on the crystal's structure and ground state.", "Without spin–orbit coupling, a wide gap in r²SCAN of an oxide of Bi is typically within about 10% of the measured edge of absorption."]}, "run_times": {"this_property": ["r²SCAN relaxation in a fixed cell for the elastic constants, 4 runs (19 atoms, 81 k-points): from 47 s (6 steps) to 81 s (8 steps) on 4 vCPUs, summing to 3.8 min."]}}